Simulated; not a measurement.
{"title": "On α-cristobalite SiO₂(101) with 4.9 F per nm², NbCl₅ hands one Cl to one Si atom, and leaves with one of the surface's halogen atoms", "sort": "barrier of a ligand exchange", "process": "A model of a step in thermal atomic layer etching. Materials and reagents are varied systematically, so this pair needn't be a known or workable etch.", "equation": "F* + NbCl₅ → Cl* + NbFCl₄", "notation": "A star marks what is bound to the surface. Each gas is the one written molecule, though some would condense or form dimers, as those of Al and Ga do strongly.", "surface": "α-cristobalite SiO₂(101) with 4.9 F per nm². The reacting atom is one of the top Si atoms, chosen for its bonds to F. It starts with 3 O and 1 F as neighbours, of which 1 F is terminal. Only paths that hand the ligand to that atom were searched.", "series": [{"series": "On fluorides and fluorinated surfaces, NbCl₅ hands one Cl to a metal atom, and leaves with one of the surface's halogen atoms", "what_changes": "the surface", "here": "α-cristobalite SiO₂(101) with 4.9 F per nm²"}, {"series": "On α-cristobalite SiO₂(101) with 4.9 F per nm², a reagent hands one Cl to one Si atom, and leaves with one of the surface's halogen atoms", "what_changes": "the reagent", "here": "NbCl₅"}], "method": {"slab": "The slab was cut from the bulk crystal, with two sheets of tetrahedra. Its lowest layers are held at the bulk's places, and their cut bonds are capped with H. Its top was annealed with the learned potential PET-MAD-S 1.6, and r²SCAN+rVV10 then chose among several forms. For this record DFT relaxed all but the 40 held atoms of the slab's 104 (Si₃₂H₈O₅₆F₈), in a periodic cell of 12.86 by 12.86 Å at 99° (1.63 nm²) that is 25 Å high.", "dft": "Plane-wave PAW DFT, with a cutoff of 570 eV (around which the plane waves fade out), the Γ point alone, Gaussian smearing of 0.02 eV and a dipole correction. Each gas is one molecule in a box, at the same cutoff. Structures were converged on r²SCAN+rVV10's own forces, to 0.03 eV/Å unless a doubt says otherwise, by our optimiser, in which a learned potential only chooses the next point. Each energy is then a single point with a search for lower electronic states, magnetic ones included. The values in HSE06-D3(BJ), rev-vdW-DF2, RPBE and ωB97M-V are such single points on r²SCAN+rVV10's structures, and not those methods' own minima or saddles. RPBE has no dispersion term, so can put a state that dispersion binds, as it does a large adsorbed molecule, far too high.", "search": "Paths were searched with the potential PET-MAD (PET-MAD-S 1.6, learned from r²SCAN without spin), with D3(BJ) added. From 5 choices of reacting atoms it relaxed 208 poses with the bonds half made, tried to climb from 21 of them to saddles, and drove the bonds from 20 other starts, and found 40 paths, repeats included. 4 of the lowest paths were then tried in DFT. The record gives one that runs downhill from the gas if there is one, and otherwise the lowest, preferring those without side reactions. Each saddle has a negative curvature in DFT, and was followed down on both sides. A lower path, or another reaction altogether, may exist. Any barrier between the gas and the path's start wasn't searched for in DFT. Where a path's products lie above its saddle, it was ranked mostly by their energy in the potential. The potential also searched for deeper bound states, from about 30 starts in which the ligand had already passed. By the potential, none was deep enough for its rise to the products to exceed the path's largest.", "clusters": "A value “on a cluster” is the slab's in ωB97M-V, plus the named method's less ωB97M-V's on H3Cl5FNbO3Si, which is cut from each structure around the reacting atoms, with H on its 3 cut bonds. A gas is its own cluster. Those runs are the DFT code's, all-electron and scalar-relativistic, with the functionals in x2c-TZVPPall with added diffuse functions, and with no counterpoise correction. CCSD(T) is on restricted Hartree–Fock orbitals, with a frozen core and frozen natural orbitals, in x2c-TZVPPall, and MP2 adds the step to x2c-QZVPPall with diffuse functions, without extrapolating. Whatever the cluster leaves out, such as most of a molecule's binding by dispersion, stays the hybrid's. As a test of the cut, the change from r²SCAN+rVV10 to ωB97M-V in the barrier differs by 0.02 eV between cluster and slab, or 2% of that value.", "zero_point_terms": "They are harmonic, from the vibrations of 11 atoms at and around the reacting bonds, with all the others held.", "warnings": "The optimiser's points go through the program's interface for dynamics, which can warn of a trajectory's energy whenever the search jumps to an unrelated structure. A real change of electronic state at a given structure shows against its single point, and is then listed as a doubt."}, "known_errors": ["This sort missed our check against the temperatures at which chlorosilanes begin to exchange Cl for F on fluoride powders, which tests only an order. Over 14 cases, the path's highest point over the free reagent in r²SCAN+rVV10 put 16 of 22 like pairs (73%) in the measured order, where the mark was 75% and chance gives 50%. No other reagent or sort of surface was tested. Si(CH₃)₄, which doesn't react, lay above SiCl₄ on 5 of the 5 fluorides that have both values, where the mark was 5 of 6. No single step's measured barrier was found.", "A search with twice the effort and another seed led DFT to a highest saddle or a product over 0.1 eV lower in 8 of 28 repeated cases (by up to 1.19 eV), and to another sort of outcome in 3. On bare oxides alone, it found a lower one in 4 of 7. A finer k-mesh changed 14 cases' energies by 0.003 eV on average (0.4% of their mean size), and by at most 0.01.", "Molecules and crystals passed our check of the changes between like cases, against measured or tabulated enthalpies, which include the vibrations that these energies lack. r²SCAN+rVV10's mean errors, with their shares of the enthalpies' mean size, were 0.17 eV (5%) for 19 sublimations of halides, 0.10 eV (9%) for 13 gaseous dimers and adducts, 0.31 eV (33%) for 9 gas reactions that each exchange two to four F for Cl (half of it from InF₃ alone) and 0.33 eV (35%) for 4 reactions that form gaseous acetylacetonates. In the first two groups its values mostly lie above the enthalpies. On r²SCAN+rVV10's structures the four shares were 4, 8, 50 and 52% in HSE06-D3(BJ); 11, 10, 39 and 46% in rev-vdW-DF2; 43, 42, 41 and 53% in RPBE; 4, 5, 35 and 24% in ωB97M-V.", "Energies are electronic ones, extrapolated to no smearing, with no zero-point, thermal or entropy terms and no spin–orbit coupling. They hold for this slab and coverage, and the slab's size wasn't varied for this case."], "reacting_bonds": {"site_and_mechanism": "Nb goes to a terminal F of the same Si atom", "bonds_to_form": ["Cl108–Si82", "Nb105–F102"], "bonds_to_break": ["Nb105–Cl108"], "bonds_free_to_break_or_stay": ["F102–Si82"]}, "outcome": "One saddle was found on the path.", "values": [{"quantity": "barrier", "definition": "The energy of the saddle less that of the adsorbed complex. The path itself starts 0.06 eV above the latter, and no barrier between those two was calculated.", "eV": {"r²SCAN+rVV10": 1.05, "CCSD(T) on a cluster": 1.14, "HSE06-D3(BJ)": 1.1, "rev-vdW-DF2": 1.04, "RPBE": 1.36, "ωB97M-V": 1.04}, "agreement": "The slab's 4 methods with dispersion span 0.06 eV, or 6% of r²SCAN+rVV10's value.", "zero_point_term_to_add_eV": {"r²SCAN+rVV10": -0.01}}, {"quantity": "saddle's energy from the gas", "definition": "The energy of the saddle less that of the reactants apart. It's negative where the saddle lies below the gas's level.", "eV": {"r²SCAN+rVV10": 0.58, "CCSD(T) on a cluster": 0.69, "HSE06-D3(BJ)": 0.58, "rev-vdW-DF2": 0.7, "RPBE": 1.73, "ωB97M-V": 0.54}, "agreement": "The slab's 4 methods with dispersion agree on the sign, and span 0.16 eV, or 28% of r²SCAN+rVV10's value. RPBE, without dispersion, has the same sign as r²SCAN+rVV10.", "zero_point_term_to_add_eV": {"r²SCAN+rVV10": 0.01}}, {"quantity": "reverse barrier", "definition": "The energy of the saddle less that of the path's end.", "eV": {"r²SCAN+rVV10": 0.75, "CCSD(T) on a cluster": 0.75, "HSE06-D3(BJ)": 0.82, "rev-vdW-DF2": 0.76, "RPBE": 1.1, "ωB97M-V": 0.78}, "agreement": "The slab's 4 methods with dispersion span 0.07 eV, or 9% of r²SCAN+rVV10's value.", "zero_point_term_to_add_eV": {"r²SCAN+rVV10": 0.01}}, {"quantity": "largest rise", "definition": "Each method's own largest rise from one state to a later one, between the reactants and the products, among the states that it calculated. In r²SCAN+rVV10 it's from the adsorbed complex to the saddle.", "eV": {"r²SCAN+rVV10": 1.05, "CCSD(T) on a cluster": 1.14, "HSE06-D3(BJ)": 1.1, "rev-vdW-DF2": 1.04, "RPBE": 1.73, "ωB97M-V": 1.04}, "agreement": "The slab's 4 methods with dispersion span 0.06 eV, or 6% of r²SCAN+rVV10's value.", "zero_point_term_to_add_eV": {"r²SCAN+rVV10": -0.01}}, {"quantity": "adsorption energy", "definition": "The energy of the adsorbed complex less that of the reactants apart. It's negative where the gas binds. That state is a chemically bound adduct, with Nb105–F102 formed. Only places near the reacting sites were searched.", "eV": {"r²SCAN+rVV10": -0.48, "CCSD(T) on a cluster": -0.45, "HSE06-D3(BJ)": -0.51, "rev-vdW-DF2": -0.34, "RPBE": 0.38, "ωB97M-V": -0.5}, "agreement": "The slab's 4 methods with dispersion agree on the sign, and span 0.17 eV, or 35% of r²SCAN+rVV10's value. RPBE, without dispersion, has the opposite sign to r²SCAN+rVV10.", "zero_point_term_to_add_eV": {"r²SCAN+rVV10": 0.02}}, {"quantity": "reaction energy", "definition": "The energy of the products apart less that of the reactants apart. It's negative where the step releases energy. The surface after was relaxed from this path's end, and may not be in its lowest form.", "eV": {"r²SCAN+rVV10": 0.29, "CCSD(T) on a cluster": 0.38, "HSE06-D3(BJ)": 0.28, "rev-vdW-DF2": 0.26, "RPBE": 0.26, "ωB97M-V": 0.22}, "agreement": "The slab's 4 methods with dispersion agree on the sign, and span 0.07 eV, or 24% of r²SCAN+rVV10's value. RPBE, without dispersion, has the same sign as r²SCAN+rVV10.", "zero_point_term_to_add_eV": {"r²SCAN+rVV10": -0.02}}, {"quantity": "reaction energy before anything leaves", "definition": "The energy of the path's end less that of the reactants apart.", "eV": {"r²SCAN+rVV10": -0.17, "CCSD(T) on a cluster": -0.06, "HSE06-D3(BJ)": -0.24, "rev-vdW-DF2": -0.06, "RPBE": 0.64, "ωB97M-V": -0.24}, "agreement": "The slab's 4 methods with dispersion agree on the sign, and span 0.18 eV, or 106% of r²SCAN+rVV10's value. RPBE, without dispersion, has the opposite sign to r²SCAN+rVV10.", "zero_point_term_to_add_eV": {"r²SCAN+rVV10": 0.0}}, {"quantity": "desorption energy of what leaves", "definition": "The energy of the products apart less that of the path's end. It includes the surface's relaxation afterwards, and no barrier to it was searched for.", "eV": {"r²SCAN+rVV10": 0.46, "CCSD(T) on a cluster": 0.44, "HSE06-D3(BJ)": 0.51, "rev-vdW-DF2": 0.33, "RPBE": -0.38, "ωB97M-V": 0.46}, "agreement": "The slab's 4 methods with dispersion agree on the sign, and span 0.18 eV, or 39% of r²SCAN+rVV10's value. RPBE, without dispersion, has the opposite sign to r²SCAN+rVV10.", "zero_point_term_to_add_eV": {"r²SCAN+rVV10": -0.02}}], "rate_constants": {"about": "log₁₀ of rates in s⁻¹ over one saddle at one site, by harmonic transition-state theory. Each takes its method's energies, and r²SCAN+rVV10's quantum vibrations of the atoms that the zero-point terms cover, with those under 50 cm⁻¹ raised to that. The spread is that of the methods with dispersion. It isn't the whole error, since tunnelling, other paths, anharmonic motion and the other atoms' entropy are left out. None is given where a barrier is too low for the theory, or from a molecule that the method binds by under 3kT. They haven't been checked against measurements, and aren't rates of growth or etching.", "tables": [{"of": "From the gas over the saddle. It's for a free site and an ideal gas at 1 Torr, and holds while adsorbed molecules mostly desorb again. None is given where they would mostly fill the site.", "rates": [{"celsius": 150, "log10_per_second": {"r²SCAN+rVV10": -7.9, "CCSD(T) on a cluster": -9.3, "HSE06-D3(BJ)": -8.0, "rev-vdW-DF2": -9.4, "RPBE": -21.7, "ωB97M-V": -7.5}, "spread_in_decades": 1.9}, {"celsius": 250, "log10_per_second": {"r²SCAN+rVV10": -6.5, "CCSD(T) on a cluster": -7.6, "HSE06-D3(BJ)": -6.5, "rev-vdW-DF2": -7.6, "RPBE": -17.6, "ωB97M-V": -6.1}, "spread_in_decades": 1.5}, {"celsius": 350, "log10_per_second": {"r²SCAN+rVV10": -5.4, "CCSD(T) on a cluster": -6.4, "HSE06-D3(BJ)": -5.5, "rev-vdW-DF2": -6.4, "RPBE": -14.8, "ωB97M-V": -5.2}, "spread_in_decades": 1.2}]}, {"of": "From the adsorbed complex over the saddle. The molecule can desorb instead, so this doesn't rank gases by how readily they react.", "rates": [{"celsius": 150, "log10_per_second": {"r²SCAN+rVV10": -0.6, "CCSD(T) on a cluster": -1.6, "HSE06-D3(BJ)": -1.1, "rev-vdW-DF2": -0.4, "RPBE": null, "ωB97M-V": -0.4}, "spread_in_decades": 1.2}, {"celsius": 250, "log10_per_second": {"r²SCAN+rVV10": 1.8, "CCSD(T) on a cluster": 1.0, "HSE06-D3(BJ)": 1.3, "rev-vdW-DF2": 1.9, "RPBE": null, "ωB97M-V": 1.9}, "spread_in_decades": 0.9}, {"celsius": 350, "log10_per_second": {"r²SCAN+rVV10": 3.4, "CCSD(T) on a cluster": 2.7, "HSE06-D3(BJ)": 3.0, "rev-vdW-DF2": 3.5, "RPBE": null, "ωB97M-V": 3.5}, "spread_in_decades": 0.8}]}, {"of": "Backwards from the path's end over the saddle. The molecule can desorb instead, so this doesn't rank gases by how readily they react.", "rates": [{"celsius": 150, "log10_per_second": {"r²SCAN+rVV10": 2.5, "CCSD(T) on a cluster": 2.4, "HSE06-D3(BJ)": 1.6, "rev-vdW-DF2": 2.3, "RPBE": null, "ωB97M-V": 2.0}, "spread_in_decades": 0.9}, {"celsius": 250, "log10_per_second": {"r²SCAN+rVV10": 4.2, "CCSD(T) on a cluster": 4.1, "HSE06-D3(BJ)": 3.5, "rev-vdW-DF2": 4.0, "RPBE": null, "ωB97M-V": 3.8}, "spread_in_decades": 0.7}, {"celsius": 350, "log10_per_second": {"r²SCAN+rVV10": 5.3, "CCSD(T) on a cluster": 5.3, "HSE06-D3(BJ)": 4.7, "rev-vdW-DF2": 5.2, "RPBE": null, "ωB97M-V": 5.0}, "spread_in_decades": 0.6}]}]}, "notes": ["The bond Nb105–F102 is already made at the path's start, so the reagent is chemically bound there, and any barrier to that bond's forming is unknown."], "states": {"about": "All of these are r²SCAN+rVV10's, unless a key names another method. An atom's number is its place in the cell, and a bonded neighbour is any atom within about 1.3 times the sum of the covalent radii, which at a saddle can be a mere contact. Energies count from the surface before the step, with any arriving gas far away. An imaginary wavenumber is from DFT's curvature along a direction that the optimiser's model gave, so its size is a lower limit. A slab's gap and edges are those of the whole thin slab at its k-points, surface states and underside included, so they aren't the material's own. Where a molecule has no bound empty level, its LUMO is a state of its box. The dipole is the whole cell's, and is positive where its positive end is on top.", "in_order": [{"state": "the surface before the step", "is": "a minimum", "lengths_Å": {"F102–Si82": 1.57}, "bonded_neighbours_Å": {"Si82": "F102 1.57, O86 1.61, O80 1.61, O58 1.62", "F102": "Si82 1.57"}, "bader_charges_e": {"Si82": 3.37, "F102": -0.86}, "gap_eV": {"r²SCAN+rVV10": 7.07, "HSE06-D3(BJ)": 8.23}, "band_edges_from_the_vacuum_eV": {"r²SCAN+rVV10": {"highest_filled": -9.39, "lowest_empty": -2.32}, "HSE06-D3(BJ)": {"highest_filled": -10.29, "lowest_empty": -2.06}}, "dipole_e_Å": -1.07}, {"state": "the arriving gas", "is": "a molecule of NbCl₅", "lengths_Å": {"Nb105–Cl108": 2.27}, "bonded_neighbours_Å": {"Nb105": "Cl109 2.27, Cl108 2.27, Cl110 2.27, Cl107 2.32, Cl106 2.32", "Cl108": "Nb105 2.27"}, "bader_charges_e": {"Nb105": 2.41, "Cl108": -0.47}, "homo_lumo_gap_eV": {"r²SCAN+rVV10": 3.18, "HSE06-D3(BJ)": 4.05}}, {"state": "the adsorbed complex", "is": "a minimum off the path, the lowest that was found with the gas whole, which may lie at another site", "energy_eV": -0.48, "lengths_Å": {"Nb105–Cl108": 2.35, "Nb105–F102": 2.55, "Nb105–Si82": 3.84}, "bonded_neighbours_Å": {"Si82": "O86 1.59, O80 1.60, O58 1.61, F102 1.60", "F102": "Si82 1.60, Nb105 2.55", "Nb105": "Cl109 2.24, Cl110 2.30, Cl107 2.31, Cl106 2.33, Cl108 2.35, F102 2.55", "Cl108": "Nb105 2.35"}, "bader_charges_e": {"Si82": 3.37, "F102": -0.88, "Nb105": 2.44, "Cl108": -0.53, "sum over the atoms from the gas": 0.02}, "gap_eV": {"r²SCAN+rVV10": 2.87, "HSE06-D3(BJ)": 3.73}, "dipole_e_Å": -1.05}, {"state": "the path's start", "is": "a minimum", "energy_eV": -0.41, "lengths_Å": {"Cl108–Si82": 4.54, "Nb105–F102": 2.52, "Nb105–Cl108": 2.32, "F102–Si82": 1.59}}, {"state": "the saddle", "is": "a saddle", "energy_eV": 0.58, "lengths_Å": {"Cl108–Si82": 2.43, "Nb105–F102": 2.18, "Nb105–Cl108": 2.51, "F102–Si82": 1.74}, "angles_deg": {"Nb105–Cl108–Si82": 89, "F102–Si82–Cl108": 75, "Cl108–Nb105–F102": 67, "Si82–F102–Nb105": 124}, "imaginary_wavenumber_per_cm": 56, "bonded_neighbours_Å": {"Si82": "O80 1.61, O86 1.62, O58 1.65, F102 1.74, Cl108 2.43", "F102": "Si82 1.74, Nb105 2.18", "Nb105": "F102 2.18, Cl109 2.25, Cl110 2.27, Cl106 2.30, Cl107 2.32, Cl108 2.51", "Cl108": "Si82 2.43, Nb105 2.51"}, "bader_charges_e": {"Si82": 3.32, "F102": -0.84, "Nb105": 2.49, "Cl108": -0.62}, "gap_eV": {"r²SCAN+rVV10": 3.02, "HSE06-D3(BJ)": 3.91}, "dipole_e_Å": -0.58}, {"state": "the path's end", "is": "a minimum", "energy_eV": -0.17, "lengths_Å": {"Cl108–Si82": 2.03, "Nb105–F102": 1.87, "Nb105–Cl108": 3.65, "F102–Si82": 3.2}, "bonded_neighbours_Å": {"Si82": "O86 1.60, O80 1.61, O58 1.62, Cl108 2.03", "F102": "Nb105 1.87", "Nb105": "F102 1.87, Cl110 2.24, Cl109 2.29, Cl106 2.31, Cl107 2.32", "Cl108": "Si82 2.03"}, "bader_charges_e": {"Si82": 3.3, "F102": -0.64, "Nb105": 2.54, "Cl108": -0.77}, "gap_eV": {"r²SCAN+rVV10": 3.14, "HSE06-D3(BJ)": 4.01}, "dipole_e_Å": -0.85}, {"state": "the surface after the step", "is": "a minimum", "lengths_Å": {"Cl108–Si82": 2.01}, "bonded_neighbours_Å": {"Si82": "O86 1.61, O80 1.61, O58 1.62, Cl108 2.01", "Cl108": "Si82 2.01"}, "bader_charges_e": {"Si82": 3.3, "Cl108": -0.77}, "gap_eV": {"r²SCAN+rVV10": 6.82, "HSE06-D3(BJ)": 7.82}, "band_edges_from_the_vacuum_eV": {"r²SCAN+rVV10": {"highest_filled": -9.05, "lowest_empty": -2.23}, "HSE06-D3(BJ)": {"highest_filled": -9.79, "lowest_empty": -1.97}}, "dipole_e_Å": -0.99}, {"state": "the leaving gas", "is": "a molecule of NbCl₄F", "lengths_Å": {"Nb105–F102": 1.87}, "bonded_neighbours_Å": {"F102": "Nb105 1.87", "Nb105": "F102 1.87, Cl106 2.27, Cl107 2.27, Cl110 2.27, Cl109 2.32"}, "bader_charges_e": {"F102": -0.61, "Nb105": 2.54}, "homo_lumo_gap_eV": {"r²SCAN+rVV10": 3.64, "HSE06-D3(BJ)": 4.54}}]}, "structures": {"about": "Positions in Å of the reacting groups and the atoms that hold them, with the vacuum along +z. The minima and saddles are r²SCAN+rVV10's. The slab is periodic in its plane, so two bonded atoms may be printed a cell apart.", "the path's start": "O58 3.66 1.54 11.68; O80 2.17 3.58 12.38; Si82 3.49 2.75 12.73; O86 4.78 3.69 12.82; F102 3.29 2.08 14.17; Nb105 3.17 2.03 16.68; Cl106 1.46 3.50 16.14; Cl107 4.95 0.60 16.25; Cl108 1.74 0.29 16.12; Cl109 3.05 1.97 18.91; Cl110 4.65 3.80 16.36", "the saddle": "O58 3.79 1.68 11.80; O80 2.25 3.65 12.40; Si82 3.55 2.84 12.94; O86 4.95 3.66 12.83; F102 3.43 3.45 14.56; Nb105 3.21 2.20 16.33; Cl106 1.05 2.96 16.27; Cl107 5.38 1.58 15.79; Cl108 2.63 0.99 14.22; Cl109 2.83 0.48 17.74; Cl110 3.92 3.92 17.63", "the path's end": "O58 3.64 1.46 11.78; O80 2.23 3.57 12.37; Si82 3.52 2.71 12.81; O86 4.86 3.58 12.78; F102 3.53 5.44 14.47; Nb105 3.95 5.28 16.29; Cl106 1.67 5.06 16.59; Cl107 6.11 4.86 15.56; Cl108 3.26 2.06 14.71; Cl109 4.27 3.72 17.94; Cl110 4.25 7.31 17.18"}, "run_times": ["search for a molecule's low forms with the learned potential OrbMol-v2, 2 runs (6 atoms): 14 to 24 s each on 8 vCPUs (AMD EPYC, Intel Xeon).", "search for the step's paths with the learned potential PET-MAD and D3(BJ) (110 atoms): 4,529 s on 16 vCPUs (AMD EPYC).", "r²SCAN+rVV10 relaxation, with the learned potential PET-MAD choosing the steps, 7 runs (104 to 110 atoms): 36 to 296 s each on 16 vCPUs (AMD EPYC, Intel Xeon).", "r²SCAN+rVV10 single point, with a search for lower electronic states, 10 runs (104 to 110 atoms): 45 to 133 s each on 16 vCPUs (AMD EPYC, AMD EPYC 9755).", "r²SCAN+rVV10 relaxation of a molecule in the DFT code, with the learned potential PET-MAD choosing the steps, 3 runs (6 atoms): 21 to 47 s each on 8 vCPUs (AMD EPYC, Intel Xeon).", "r²SCAN+rVV10 single point of a molecule in the DFT code, with a search for lower electronic states, 6 runs (6 atoms): 46 to 87 s each on 8 vCPUs (AMD EPYC, AMD EPYC 9755).", "r²SCAN+rVV10 search for saddles and their ends in the DFT code, with the learned potential PET-MAD choosing the steps (110 atoms): 1,143 s on 16 vCPUs (Intel Xeon).", "rev-vdW-DF2 single point of a molecule in the DFT code, with a search for lower electronic states, 4 runs (6 atoms): 18 to 49 s each on 8 vCPUs (AMD EPYC, Intel Xeon).", "RPBE single point of a molecule in the DFT code, with a search for lower electronic states, 4 runs (6 atoms): 19 to 26 s each on 8 vCPUs (AMD EPYC, Intel Xeon).", "HSE06-D3(BJ) single point of a molecule in the DFT code, with a search for lower electronic states, 2 runs (6 atoms): 21 to 22 s each on 8 vCPUs (AMD EPYC).", "ωB97M-V single point of a molecule in the DFT code, with a search for lower electronic states, 2 runs (6 atoms): 48 to 125 s each on 8 vCPUs (AMD EPYC, Intel Xeon).", "rev-vdW-DF2 single point, with a search for lower electronic states, 3 runs (104 atoms): 32 to 58 s each on 16 vCPUs (AMD EPYC).", "RPBE single point, with a search for lower electronic states, 3 runs (104 atoms): 19 to 37 s each on 16 vCPUs (AMD EPYC).", "HSE06-D3(BJ) single point, with a search for lower electronic states, 2 runs (104 atoms): 16 to 18 s each on one H200.", "ωB97M-V single point, with a search for lower electronic states, 2 runs (104 atoms): 29 to 30 s each on one H200.", "rev-vdW-DF2 single points on 4 structures in the DFT code, with a search for lower electronic states (110 atoms): 182 s on 16 vCPUs (AMD EPYC).", "RPBE single points on 4 structures in the DFT code, with a search for lower electronic states (110 atoms): 662 s on 16 vCPUs (Intel Xeon).", "HSE06-D3(BJ) single points on 4 structures in the DFT code, with a search for lower electronic states (110 atoms): 52 s on one H100.", "ωB97M-V single points on 4 structures in the DFT code, with a search for lower electronic states (110 atoms): 109 s on one H100.", "r²SCAN+rVV10 force constants by finite differences in the DFT code, 5 runs (104 to 110 atoms): 197 to 1,235 s each on 16 vCPUs (AMD EPYC, Intel Xeon).", "r²SCAN+rVV10 force constants by finite differences in the DFT code, 2 runs (6 atoms): 137 to 239 s each on 8 vCPUs (AMD EPYC, Intel Xeon).", "search for bound states with the learned potential PET-MAD and D3(BJ) (110 atoms): 232 s on 16 vCPUs (Intel Xeon).", "HSE06-D3(BJ) single point, with a search for lower electronic states (104 atoms): 127 s on 16 vCPUs (AMD EPYC).", "ωB97M-V single point, with a search for lower electronic states (104 atoms): 360 s on 16 vCPUs (AMD EPYC).", "search for low forms with the learned potential PET-MAD and D3(BJ) (104 atoms): 664 s on 16 vCPUs (AMD EPYC).", "r²SCAN+rVV10 relaxation of a molecule in the DFT code, with the learned potential OrbMol-v2 choosing the steps, 3 runs (6 atoms): 25 to 32 s each on 16 vCPUs (AMD EPYC).", "HSE06-D3(BJ) single point of a molecule in the DFT code, with a search for lower electronic states, 2 runs (6 atoms): 12 to 18 s each on one H200.", "ωB97M-V single point of a molecule in the DFT code, with a search for lower electronic states, 2 runs (6 atoms): 17 to 22 s each on one H200.", "single points of a molecule or a capped cluster in HSE06-D3(BJ), ωB97M-V, r²SCAN+rVV10, in a triple-zeta basis, in the DFT code, 7 runs (6 to 14 atoms): 5 to 57 s each on 8 vCPUs (AMD EPYC, Intel Xeon).", "CCSD(T) of a molecule or a capped cluster in a triple-zeta basis, with MP2 in a quadruple-zeta one, in the DFT code, 2 runs (8 atoms): 16 to 41 s each on 8 vCPUs (AMD EPYC, Intel Xeon).", "CCSD(T) of a molecule or a capped cluster in a triple-zeta basis, with MP2 in a quadruple-zeta one, in the DFT code, 2 runs (6 atoms): 36 to 51 s each on 16 vCPUs (Intel Xeon).", "CCSD(T) of a molecule or a capped cluster in a triple-zeta basis, with MP2 in a quadruple-zeta one, in the DFT code, 3 runs (14 atoms): 65 to 343 s each on 32 vCPUs (AMD EPYC 9755, Intel Xeon)."]}